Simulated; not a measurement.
{"formula": "FeNi12In3", "space_group": "P4/mmm", "property": "electric field gradients and quadrupole couplings", "method": {"name": "r²SCAN", "program": "our DFT code", "known_error": "In our tests on 74 crystals, none a known magnet or with a U, 83 quadrupole couplings lay typically 10% from the measured ones, but small ones can be far off, and in four salts with nearly degenerate d orbitals Fe's Mössbauer splittings were mostly 1.6 to 3 times too large."}, "notes": ["The gradients are for atoms at rest. Vzz is the tensor's principal value of largest size. A coupling is the size of eQVzz/h, for the isotope's tabulated quadrupole moment Q (Stone, IAEA, INDC(NDS)-0833, 2021). A site's number counts its element's sites in the structure's order.", "Spin–orbit coupling is left out, which can move the gradients at and beside In. In our tests it moved some heavy elements' by next to nothing, and Bi's in Bi₂Se₃ by over half.", "The gradients are those of the magnetic state, whose order, uneven filling of the orbitals or slight distortion can give a site a gradient or an asymmetry that the structure's symmetry forbids. Where it makes a site's atoms differ, the largest is given. An NQR line leaves out the hyperfine field of that order, which would split it.", "The remaining notes are on the crystal's structure and ground state.", "r²SCAN puts the magnetic metals Cr, Fe and Co too low in energy beside many of their compounds, so one that has been made can seem unstable, most of all where that element is among its competing phases.", "r²SCAN can give a metal moments that are too large, or that the real one lacks, and can choose the wrong order."], "caution": "Some of these results are doubtful; see the notes after them.", "structure": {"cell": {"a": 3.661, "c": 14.57}, "sites": [["Ni", "1a", 0, 0, 0], ["Ni", "1b", 0, 0, 0.5], ["Ni", "2g", 0, 0, 0.2439], ["Ni", "4i", 0, 0.5, 0.1124], ["Ni", "4i", 0, 0.5, 0.3714], ["Fe", "1c", 0.5, 0.5, 0], ["In", "1d", 0.5, 0.5, 0.5], ["In", "2h", 0.5, 0.5, 0.2428]], "relaxed_in": "r²SCAN", "starting_structure": "a guess, made by putting other elements into a known structure and scaling its cell"}, "values": {"sites": {"Ni1": {"Vzz_1e21_V_per_m2": 0.05, "asymmetry": 0.0, "isotope": "61Ni", "quadrupole_coupling_size_MHz": 0.201, "highest_NQR_line_MHz": 0.1}, "Ni2": {"Vzz_1e21_V_per_m2": -0.64, "asymmetry": 0.0, "isotope": "61Ni", "quadrupole_coupling_size_MHz": 2.53, "highest_NQR_line_MHz": 1.26}, "Ni3": {"Vzz_1e21_V_per_m2": -0.57, "asymmetry": 0.0, "isotope": "61Ni", "quadrupole_coupling_size_MHz": 2.22, "highest_NQR_line_MHz": 1.11}, "Ni4": {"Vzz_1e21_V_per_m2": -0.78, "asymmetry": 0.8, "isotope": "61Ni", "quadrupole_coupling_size_MHz": 3.06, "highest_NQR_line_MHz": 1.69}, "Ni5": {"Vzz_1e21_V_per_m2": 0.7, "asymmetry": 0.75, "isotope": "61Ni", "quadrupole_coupling_size_MHz": 2.75, "highest_NQR_line_MHz": 1.5}, "Fe": {"Vzz_1e21_V_per_m2": 0.04, "asymmetry": 0.0}, "In1": {"Vzz_1e21_V_per_m2": -0.35, "asymmetry": 0.0, "Vzz_axis": "along c", "isotope": "115In", "quadrupole_coupling_size_MHz": 6.54, "highest_NQR_line_MHz": 1.09}, "In2": {"Vzz_1e21_V_per_m2": 0.43, "asymmetry": 0.0, "Vzz_axis": "along c", "isotope": "115In", "quadrupole_coupling_size_MHz": 8.02, "highest_NQR_line_MHz": 1.34}}}, "ground_state": {"method": "r²SCAN", "program": "our DFT code", "energy_above_hull_meV_per_atom": 56, "magnetic_order": "ferromagnetic"}, "notes_on_the_results": {"notes": ["At In1, a coarser mesh of k-points changes the gradient by 19%.", "By Löwdin's projections, In1's p orbital along the axis of Vzz holds 0.87 electrons, and the two across it 0.85 each on average; In2's p orbital along the axis of Vzz holds 0.91 electrons, and the two across it 0.87 each on average. These counts move charge from anions to cations, so they compare only between sites with like neighbours, and to about 0.03 electron. In our tests an imbalance of under 0.2 electron followed the gradient poorly.", "The gradient at Ni1, Ni2, Ni3, Ni4 and Ni5 is less sure than the known error says. In our repeats of gradients over 0.3 × 10²¹ V/m² that passed our other checks, our DFT code's and VASP's sizes differed by over a quarter at 17 of 48 sites of Ni and 12 of 44 of Ir, against 4% of all others.", "At Ni1, Ni2, Ni3, Ni4, Ni5 and Fe, a coarser mesh of k-points may change the gradient by up to a quarter, or by 0.04 × 10²¹ V/m² where it is small."]}, "run_times": {"this_property": ["Our DFT code, r²SCAN single point with electric field gradients, 2 runs (16 atoms, spin-polarised): 36 s (484 k-points) and 60 s (972 k-points) on 16 vCPUs (AMD EPYC).", "Our DFT code, r²SCAN single point (16 atoms, 1,176 k-points, spin-polarised): 2.9 min on 16 vCPUs (Intel Xeon).", "Together these used 72 vCPU-minutes."]}}